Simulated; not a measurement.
{"formula": "K3La(BO3)2", "space_group": "Pnnm", "property": "refractive index and optical absorption", "method": {"name": "r²SCAN by independent particles, moved to HSE06's gap, without excitons, local fields, phonons or spin–orbit coupling", "program": "dft", "known_error": "In our tests on 54 crystals with direct gaps over 1.2 eV, it missed the refractive index measured below the gap by 3% on average, while Abbe numbers were about a quarter too high, and absorption near the edge was often only half the measured."}, "notes": ["r²SCAN misplaces the f levels of La, so the transitions from or to them are unreliable.", "The remaining notes are on the crystal's structure and ground state.", "The gap in r²SCAN is typically 20 to 30% too narrow, by our tests."], "values": {"refractive_index_at_long_wavelengths": 1.63, "electronic_permittivity": 2.66, "refractive_index_at_589_nm": 1.65, "refractive_index_at_589_nm_by_polarisation": {"along a": 1.62, "along b": 1.66, "along c": 1.66}, "birefringence_at_long_wavelengths": 0.035, "birefringence_at_589_nm": 0.037, "abbe_number": 52, "onset_of_direct_absorption_at_1_per_μm_eV": 6.01, "onset_above_band_gap_eV": 1.32, "onset_of_direct_absorption_at_10_per_μm_eV": 6.82, "direct_absorption_at_589_nm_per_μm": 0, "efficiency_of_an_ideal_solar_cell_0.5_μm_thick_by_direct_absorption_percent": 0.0}, "structure": {"cell": {"a": 6.964, "b": 9.705, "c": 5.676}, "sites": [["K", "2a", 0, 0, 0], ["K", "4g", 0.2381, 0.3317, 0], ["La", "2d", 0, 0.5, 0.5], ["B", "4g", 0.2423, 0.6648, 0], ["O", "4g", 0.296, 0.8021, 0], ["O", "8h", 0.2147, 0.5962, 0.2109]], "relaxed_in": "r²SCAN", "starting_structure": "a guess, made by putting other elements into another crystal's structure, and relaxing or resizing it with learned potentials"}, "ground_state": {"method": "r²SCAN", "program": "dft", "energy_above_hull_meV_per_atom": 0, "magnetic_order": "none"}, "notes_on_the_results": {"notes": ["Every transition is moved up by 1.07 eV, which makes the least direct gap 4.69 eV, as in HSE06. That is also its band gap.", "The transition across r²SCAN's least direct gap, at Γ, is forbidden or nearly so: its Kane energy 2|p|²/m is under 0.01 eV. The first transition at that point whose mean Kane energy is 1 eV or more lies 1.26 eV higher.", "Direct absorption that is under 1 per μm, but can still matter in a thick piece, begins at the least direct gap of 4.69 eV.", "Some polarisation reaches 1 per μm at 5.97 eV, and at 6.43 eV all of them do, a spread of 0.46 eV. By axis, it is first reached at 6.43 eV along a, 5.97 eV along b and 5.99 eV along c.", "Up to 12 eV, the mean ε₂, smoothed by 0.1 eV, has peaks of 3.2 at 8.3 eV and 3.0 at 10.4 eV.", "The onsets share the error of HSE06's gap. In our tests on crystals other than halides to which it gave 4 to 6 eV, HSE06 missed 14 measured band gaps by 0.4 eV on average, nearly always too narrow, and 28 edges of absorption by as much, either way."]}, "run_times": {"this_property": ["HSE06 single point with band energies (24 atoms, 18 k-points, bands at 5 k-points): 21 s on 16 vCPUs (AMD EPYC).", "r²SCAN single point with independent-particle optics (24 atoms, 48 k-points, 24-point k-mesh for the optics, 183 bands, k·p interpolation between the k-points): 1.8 min on 4 vCPUs (AMD EPYC).", "r²SCAN single point with independent-particle optics (24 atoms, 48 k-points, 1 k-point for the optics, 68 empty bands): 34 s on 4 vCPUs (AMD EPYC).", "Together these used 15 vCPU-minutes."]}}